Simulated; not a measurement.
{"formula": "FePd5", "space_group": "P-62m", "property": "magnetic moments under pressure", "method": {"name": "r²SCAN, from cells of slightly less and more volume with the shape and atoms relaxed, at 0 K", "program": "dft", "known_error": "In our tests of r²SCAN on three strongly magnetic metals, the net moment's fall with pressure was within 12% of the measured one in two of them, but three times too small in YFe₂, and in 29 crystals whose d ln m/d ln V was 1 or more, another meta-GGA found no magnetic order in half, and typically differed by a factor of two in the rest."}, "notes": ["The remaining notes are on the crystal's structure and ground state.", "r²SCAN puts the magnetic metals Cr, Fe and Co too low in energy beside many of their compounds, so one that has been made can seem unstable, most of all where that element is among its competing phases.", "r²SCAN can give a metal moments that are too large, or that the real one lacks, and can choose the wrong order."], "values": {"log_moment_slope_with_log_volume": 0.09, "hydrostatic_bulk_modulus_GPa": 184}, "structure": {"cell": {"a": 4.758, "c": 4.468}, "sites": [["Fe", "1a", 0, 0, 0], ["Pd", "2c", "1/3", "2/3", 0], ["Pd", "3g", 0.329, 0, 0.5]], "relaxed_in": "r²SCAN", "starting_structure": "a calculated one from the Alexandria database"}, "ground_state": {"method": "r²SCAN", "program": "dft", "energy_above_hull_meV_per_atom": 28, "magnetic_order": "ferromagnetic"}, "notes_on_the_results": {"notes": ["With 2% less and more volume (steps of 0.02 in ln V), and the shape and atoms relaxed, in the same magnetic order, the pressure changes by +3.89 and −3.49 GPa, which is a bulk modulus of 184 GPa. Each 1% of volume changes a by 0.33% and c by 0.33%.", "The integral of the spin density's size, which is 0.91 μB per atom, changes by −0.19% when squeezed and by +0.17% when stretched, so d ln m/d ln V is 0.09. The net moment changes by −0.006 and +0.006 μB per formula unit.", "The remaining notes are on the crystal's structure and ground state.", "The crystal lies 28 meV per atom above another structure of this formula, one from Alexandria in space group Cmmm."]}, "run_times": {"this_property": ["r²SCAN relaxation in a fixed cell, 7 runs (6 atoms, 11×11×11 k-mesh, spin-polarised): from 12 s (1 step) to 22 s (3 steps) on 16 vCPUs (AMD EPYC), summing to 2.1 min."]}}